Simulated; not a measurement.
{"formula": "C4H4ILiO5", "space_group": "P2_1/c", "property": "band gap", "method": {"name": "HSE06, without phonons or spin–orbit coupling, but for the values that name the coupling", "program": "dft", "known_error": "In our tests on 150 semiconductors to which it gave 1 to 4 eV, HSE06 missed the measured gap by 0.3 eV on average, and was up to about 1 eV too narrow in ionic ones."}, "notes": ["The change that spin–orbit coupling makes to the gap is from HSE06 made self-consistent with it.", "HSE06's band edges weren't searched for again with the coupling, so its gap with that may really be narrower.", "In our tests on 16 gaps under 4 eV, HSE06 with the coupling was 0.2 eV narrower than measured on average, and it can be 1 eV narrower in an ionic crystal.", "Coordinates of k are in the reciprocal axes of the conventional cell."], "caution": "The crystal's structure or ground state is in some doubt; see the notes after the results.", "structure": {"cell": {"a": 7.325, "b": 6.651, "c": 15.644, "beta": 107.95}, "sites": [["Li", "4e", 0.1509, 0.0366, 0.4659], ["H", "4e", 0.1264, 0.5809, 0.2027], ["H", "4e", 0.2444, 0.6009, 0.4362], ["H", "4e", 0.3666, 0.1731, 0.0362], ["H", "4e", 0.4538, 0.2237, 0.4696], ["C", "4e", 0.1699, 0.7289, 0.2307], ["C", "4e", 0.1907, 0.7515, 0.3268], ["C", "4e", 0.1989, 0.6917, 0.5817], ["C", "4e", 0.2076, 0.6331, 0.6763], ["O", "4e", 0.0949, 0.6607, 0.048], ["O", "4e", 0.1785, 0.5875, 0.8624], ["O", "4e", 0.2227, 0.5786, 0.3698], ["O", "4e", 0.2999, 0.5951, 0.5437], ["O", "4e", 0.3758, 0.1981, 0.5082], ["I", "4e", 0.3105, 0.1554, 0.2176]], "relaxed_in": "r²SCAN+rVV10", "starting_structure": "a measured one from the Crystallography Open Database"}, "values": {"band_gap_eV": 3.54, "gap_type": "indirect", "valence_top_at": "Γ", "conduction_bottom_at": "zone-boundary point k = (0.5, 0, 0)", "least_direct_gap_eV": 3.64, "least_direct_gap_at": "Γ", "band_gap_with_spin_orbit_eV": 3.4, "least_direct_gap_with_spin_orbit_eV": 3.52}, "ground_state": {"method": "r²SCAN+rVV10", "program": "dft", "energy_above_hull_meV_per_atom": 177, "band_gap_eV": 2.74, "band_gap_with_spin_orbit_eV": 2.59, "magnetic_order": "none"}, "notes_on_the_results": {"notes": ["The remaining notes are on the crystal's structure and ground state.", "Its volume ends 7% smaller than in the measured structure from which it began. The calculation leaves out thermal and zero-point expansion.", "The ground state's band edges weren't searched for again with spin–orbit coupling, so its gap with that may be too wide."]}, "run_times": {"this_property": ["HSE06 single point with band energies (60 atoms, 18 k-points, bands at 7 k-points): 53 s on 32 vCPUs (AMD EPYC).", "HSE06 single point with band energies (60 atoms, 9 k-points, bands at 3 k-points): 34 s on 16 vCPUs (AMD EPYC).", "HSE06+SOC single point with band energies (60 atoms, 9 k-points, bands at 3 k-points): 2.3 min on 32 vCPUs (AMD EPYC).", "Together these used 1.9 vCPU-hours."]}}